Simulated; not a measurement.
{"formula": "Ni4Sn3Sb", "space_group": "Pmm2", "property": "surface energy and work function", "of": {"face": "(0 0 1)", "terminations": ["Sn, with 2 Ni at 1.18 Å and Sb at 2.29 Å beneath it as cut", "Sn, with 2 Ni at 1.17 Å and Sn at 2.26 Å beneath it as cut"]}, "method": {"name": "r²SCAN on a slab", "program": "dft", "known_error": "In our r²SCAN tests, work functions were 0.2 eV too low on average and up to 0.7 (37 faces of 16 crystals), and five elements' mean surface energies within 21% of measurement; compounds' are untested."}, "notes": ["The slab has no spin, so any moment that Ni would take up at the face is left out.", "The surface stress is rough: in our test on one face of a metal, it went from 0.8 to 1.9 N/m with the mesh and the thickness.", "The cut breaks 20.1 Ni–Sn (2.61 Å) bonds per nm², for the two new faces together.", "The slab's two sides differ, so its energy and stress are their means, and any pair of numbers is in the order of the terminations.", "The slab is bare and stoichiometric. A learned potential (PET-OMat) chose its cut and starting positions, from which r²SCAN relaxed it, with its middle held. A reconstruction may have been missed, and no other thickness was tried.", "The values leave out spin–orbit coupling."], "values": {"mean_surface_energy_J_per_m2": 1.25, "work_function_eV": [4.43, 4.39], "mean_tensile_surface_stress_averaged_over_directions_N_per_m": -0.7, "outer_atoms_move_out_from_slab_middle_A": [{"Sn": -0.18}, {"Sn": -0.18}]}, "structure": {"cell": {"a": 3.946, "b": 5.046, "c": 6.824}, "sites": [["Ni", "2g", 0, 0.2505, 0], ["Ni", "2h", 0.5, 0.2524, 0.4935], ["Sn", "1a", 0, 0, 0.3336], ["Sn", "1b", 0, 0.5, 0.6644], ["Sn", "1c", 0.5, 0, 0.8271], ["Sb", "1d", 0.5, 0.5, 0.1623]], "relaxed_in": "r²SCAN", "starting_structure": "a guess, made by putting other elements into another crystal's structure, and relaxing or resizing it with learned potentials", "slab": {"atoms": 16, "thickness_A": 13.6, "surface_cell": {"a": 3.95, "b": 5.05, "gamma": 90.0}}}, "ground_state": {"method": "r²SCAN", "program": "dft", "energy_above_hull_meV_per_atom": 0, "magnetic_order": "none"}, "notes_on_the_results": {"notes": ["Another cut of this face gives 1.21 J/m², as the mean of its two sides."]}, "run_times": {"this_property": ["The learned potential PET-OMat, first guess at the structure, which DFT may not use (8 atoms): 9 s on 4 vCPUs (AMD EPYC).", "The learned potential PET-OMat, screening and relaxations of candidate slabs, 4 runs (at most 112 atoms): from 45 s (1 face) to 3.9 min (14 faces) on 16 vCPUs (AMD EPYC), summing to 6.6 min.", "r²SCAN relaxation in a fixed cell, 7 runs (cell with vacuum): from 31 s (24 atoms, 50 k-points, 4 steps) to 6.4 min (48 atoms, 30 k-points, 4 steps) on 16 vCPUs, summing to 13 min.", "r²SCAN single point, 11 runs: from 19 s (8 atoms, 1,568 k-points) to 5.9 min (48 atoms, 56 k-points, cell with vacuum) on 16 vCPUs, summing to 16 min.", "Together these used 9.7 vCPU-hours.", "These runs were for 7 cuts of its faces together."]}}